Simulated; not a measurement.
{"series": "Loss of H from MH3Et as a radical, in the gas", "what_changes": "the central atom, M", "about": "These values are gathered from the members' own records, and the series may have further members that aren't given here. A pair of members is compared in the methods that have both. The methods disagree on it if two put it in opposite orders, each by more than any stated margin, and it's otherwise too close to tell if one is within that margin. Signs are counted likewise. A percentage is null where the mean size is within the margin. Agreement between methods doesn't show that they're right.", "quantities": [{"quantity": "the reaction's enthalpy at 298 K, in kJ/mol", "methods_and_checks": ["Single points, in Gaussian bases, on PBE0-D3(BJ) structures, with shared vibrational and spin–orbit terms. CCSD(T) is in a triple-zeta basis, with MP2's correction to quadruple zeta. A member may never have been made. The check that follows covers only the members that are marked as within it. On 36 measured main-group bond enthalpies (nearly all to H, halogens or alkyls, and none of them to Ga or In), ωB97M-V is off by a mean of 10 kJ/mol (3.1%), and passes the marks that were set beforehand."], "members": [{"member": "SiH3Et", "note": "It's within the check.", "ωB97M-V": 390.5, "PBE0-D3(BJ)": 367.3, "r²SCAN-D4": 368.7, "ωB97M(2)": 389.3, "CCSD(T)": 386.9}, {"member": "GeH3Et", "note": "It's within the check.", "ωB97M-V": 351.9, "PBE0-D3(BJ)": 341.6, "r²SCAN-D4": 343.5, "ωB97M(2)": 357.0, "CCSD(T)": 357.6}, {"member": "SnH3Et", "note": "It's within the check.", "ωB97M-V": 317.2, "PBE0-D3(BJ)": 305.7, "r²SCAN-D4": 305.8, "ωB97M(2)": 319.6, "CCSD(T)": 319.7}], "agreement": {"margin": 4.0, "all methods": {"on_each_member's_sign": {"agree": 3, "disagree": 0}, "on_each_pair's_order": {"agree": 3, "disagree": 0}}, "PBE0-D3(BJ) against ωB97M-V": {"on_each_member's_sign": {"agree": 3, "disagree": 0}, "on_each_pair's_order": {"agree": 3, "disagree": 0}, "mean_difference": -15.0, "mean_absolute_difference_as_percent_of_the_mean_size": 4.2, "mean_absolute_difference_in_changes_between_members_as_percent_of_their_mean_size": 17.6}, "r²SCAN-D4 against ωB97M-V": {"on_each_member's_sign": {"agree": 3, "disagree": 0}, "on_each_pair's_order": {"agree": 3, "disagree": 0}, "mean_difference": -13.9, "mean_absolute_difference_as_percent_of_the_mean_size": 3.9, "mean_absolute_difference_in_changes_between_members_as_percent_of_their_mean_size": 18.3}, "ωB97M(2) against ωB97M-V": {"on_each_member's_sign": {"agree": 3, "disagree": 0}, "on_each_pair's_order": {"agree": 3, "disagree": 0}, "mean_difference": 2.1, "mean_absolute_difference_as_percent_of_the_mean_size": 0.8, "mean_absolute_difference_in_changes_between_members_as_percent_of_their_mean_size": 8.6}, "CCSD(T) against ωB97M-V": {"on_each_member's_sign": {"agree": 3, "disagree": 0}, "on_each_pair's_order": {"agree": 3, "disagree": 0}, "mean_difference": 1.53, "mean_absolute_difference_as_percent_of_the_mean_size": 1.1, "mean_absolute_difference_in_changes_between_members_as_percent_of_their_mean_size": 12.7}}}, {"quantity": "the length of the bond that breaks, in Å", "methods_and_checks": ["Relaxed in PBE0-D3(BJ), in the DFT code. On 33 measured gas-phase bond lengths, PBE0-D3(BJ) is off by a mean of 0.009 Å (0.5%), and passes the marks that were set beforehand."], "members": [{"member": "SiH3Et", "PBE0-D3(BJ)": 1.489}, {"member": "GeH3Et", "PBE0-D3(BJ)": 1.532}, {"member": "SnH3Et", "PBE0-D3(BJ)": 1.713}]}]}